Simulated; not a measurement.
{"formula": "Cu2ZnGeSe4", "space_group": "I-42m", "property": "point defect", "of": {"defect": "Zn on Ge's site"}, "method": {"name": "r²SCAN supercell at one k-point, searched from several starting structures in PBEsol, corrected for its size, and set against HSE06's band edges", "program": "VASP 6.6.1, with our DFT code for the band edges and the permittivity, and pydefect 0.10.1 for the correction", "known_error": "This sort of defect wasn't checked systematically, but donors' levels deeper than 0.1 eV were 0.4 eV from measured ones on average, and anion vacancies' 0.6 eV; formation energies were 0.5 eV off for Schottky and Frenkel pairs, nearly all in halides, and a like calculation of neutral oxygen vacancies was 0.8 eV off; those tests had no host whose gap r²SCAN closes."}, "notes": ["Charges from +2 to −2 were calculated, in a supercell of 48 atoms whose images lie 10.4 Å apart. There, at one mean-value k-point, away from Γ, VASP relaxed 14 defect structures with PBEsol, and then, with r²SCAN, the best at each charge that the defect held. A relaxation stops, often at its first step in the second functional, once it is predicted to gain under 4 meV more in the first or 8 meV in the second, and that gain is counted. One that runs out of steps may have up to 50 meV left. The size correction (after Kumagai and Oba) uses a static permittivity of 12.8 to 13.3 by axis, from our DFT code's perturbation theory with r²SCAN. That functional gives this crystal a direct gap of only 0.09 eV, so the permittivity is a rough one, from a coarse k-mesh that avoids the points of high symmetry.", "Only the nearest neighbours are listed, so longer bonds may be left out.", "The remaining notes are on the crystal's structure and ground state.", "Another structure of this formula, one from our own calculations in space group I-4, lies 5 meV per atom below the crystal.", "r²SCAN puts Cu's and Ag's filled d levels too high, so such a compound's gap is typically 0.6 to 1.1 eV too narrow, and can close."], "caution": "Some of these results are doubtful; see the notes after them.", "structure": {"cell": {"a": 5.58, "c": 11.187}, "sites": [["Cu", "4d", 0, 0.5, 0.25], ["Zn", "2a", 0, 0, 0], ["Ge", "2b", 0, 0, 0.5], ["Se", "8i", 0.2451, 0.2451, 0.3709]], "relaxed_in": "r²SCAN", "starting_structure": "a calculated one from the Materials Project"}, "values": {"host_band_gap_eV": 0.8, "stable_charges": [0, -1, -2], "further_charges_may_be_stable": true, "transition_levels": [{"charges": "0/-1", "above_valence_band_eV": null, "below_conduction_band_eV": null}, {"charges": "-1/-2", "above_valence_band_eV": null, "below_conduction_band_eV": null}], "formation_energy_with_fermi_level_at_valence_band_top_eV": {"0": null, "-1": null, "-2": 2.14}, "formation_energy_with_fermi_level_in_mid_gap_eV": null, "growth_for_these_energies": {"favours_the_defect": "most", "chemical_potentials_from_elements_at_0_K_eV": {"Zn": -1.23, "Ge": 0.0}, "in_equilibrium_with": ["the phases into which the crystal would decompose, in its place", "solid ZnSe from the Materials Project", "solid Cu₅Ge₂Se₇ (structure by analogy)"]}, "unpaired_electrons": {"-1": 1, "-2": 0}}, "ground_state": {"method": "r²SCAN", "program": "our DFT code", "energy_above_hull_meV_per_atom": 8, "magnetic_order": "none"}, "notes_on_the_results": {"notes": ["Aligned by the mean electrostatic potential, HSE06's valence-band top lies 0.54 eV below r²SCAN's, and its conduction-band bottom 0.16 eV above r²SCAN's, whose gap is 0.10 eV with the supercell's settings. Unless it is said below, a deep level stays put while those edges move, so its depth changes by that edge's shift.", "With r²SCAN, VASP also ran the states that are stable or nearly so in a larger supercell, of 128 atoms whose images lie 15.8 Å apart, but at a charge of −1, a carrier that was held in the first cell didn't stay localised there. So they all keep the first cell's energies, of which that state's is less sure than usual.", "The level (0/−1) isn't given: a further hole may well be held like the one before it, but this method can't show how deeply. It isn't known whether the defect can turn positive. It isn't clear whether one of its orbitals shifts with a band edge from r²SCAN to HSE06, which leaves its formation energy and its level (−1/−2) unsettled.", "At a charge of −2, it has 4 Se at 2.44 Å, where Ge had 4 Se at 2.41 Å. At a charge of −1, with one unpaired electron, it has 4 Se at 2.44 Å, where Ge had 4 Se at 2.41 Å.", "These energies put the crystal 8 meV per atom above its competing phases of other formulas, which is within the functional's error, so it is taken as level with them, which narrows the chemical potentials' range or fixes them.", "These further numbers aren't settled. By r²SCAN's own states, at 0, −1 and −2, (0/−1) lies 0.69 eV inside the valence band. A carrier in a wide orbital is counted from its band edge there, and moves with it from r²SCAN to HSE06. The energy of so spread a hole depends on the cell. At its one k-point, the perfect crystal's highest filled level lies 0.31 eV below the valence-band top.", "These numbers aren't settled, and are only for information. With the Fermi level at the valence-band top, the formation energy came out at 1.35 eV or less at a charge of 0 and 1.39 eV at −1. A bound isn't a run's energy, but that of the next charge with a weakly bound carrier added. Counted from the valence-band top, the runs put the level (−1/−2) at 0.75 eV. In mid-gap the formation energy came out at 0.99 eV."]}, "run_times": {"this_property": ["Our DFT code, r²SCAN single point (8 atoms, 75 k-points): 7 s on 4 vCPUs (AMD EPYC).", "Our DFT code, HSE06 single point with band energies, 2 runs (8 atoms, 5×5×5 k-mesh): 74 s (bands at 2 k-points) and 80 s (bands at 3 k-points) on 16 vCPUs (AMD EPYC).", "Our DFT code, HSE06 single point (8 atoms, 5×5×5 k-mesh): 39 s on 16 vCPUs (AMD EPYC).", "Our DFT code, r²SCAN single point with band energies (8 atoms, 147 k-points, bands at 4 k-points): 9 s on 4 vCPUs (AMD EPYC).", "Our DFT code, r²SCAN DFPT permittivity and Born charges with their ground state (8 atoms, 75 k-points): 11 min on 4 vCPUs (AMD EPYC).", "Our DFT code, r²SCAN DFPT Γ-point phonons with their ground state (8 atoms, 75 k-points): 12 min on 16 vCPUs (AMD EPYC).", "pydefect, finite-size charge corrections, 13 runs: 1 to 3 s each on 4 vCPUs (AMD EPYC), summing to 29 s.", "Its runs, timed or not, include those on the perfect crystal, and any on an element, but not those behind its hull of competing phases."]}}